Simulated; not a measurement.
{"material": "amorphous Ga₀.₅Y₀.₅O₀.₉₁N₀.₃₉ on 4H-SiC", "family": "amorphous insulators on GaN and silicon carbide", "design": {"channel": "4H-SiC", "host": "Ga", "guest": "Y", "share": 0.5, "nitrogen": 0.3}, "what": "band alignment of amorphous Ga₀.₅Y₀.₅O₀.₉₁N₀.₃₉ on 4H-SiC(0001)", "method": "The line-up is the mean of 10 stacks in r²SCAN, and the insulator's edges are the median of 6 vibrating cells in dielectric-dependent PBE0. All were quenched with the learned potential PET-MAD. The channel's edges are HSE06's, with spin–orbit coupling. The code is our DFT code, but for the channel's lattice and spin–orbit shift and the permittivity, which are VASP's. The interfaces are abrupt, with no interlayer. A stack has a gap if r²SCAN gives it over 0.3 eV at its one k-point. The others are averaged in, and the barriers are unsound if they are the majority. The optical permittivity is from r²SCAN in VASP.", "check_against_measurements": {"summary": "Barriers for holes were compared with 18 photoemission values from three groups, mostly of simple oxides on GaN. A change of insulator within one group's values was 0.63 eV off, against 1.03 eV for predicting no change, but among the metal oxides alone it was hardly better than predicting no change. Barriers for electrons failed the same check (1.6 eV off, no better than no change), and oxynitrides, the interface's own dipole and the other properties are unchecked.", "properties": {"barrier for holes": {"bar": "missed, with an error in a change of 0.63 eV, where 0.5 was allowed and predicting no change gives 1.03", "least_change_taken_as_resolved": "0.65 eV"}}, "failed": {"barrier for electrons": "an error in a change of 1.63 eV, against a bar of 0.50 and 1.60 for predicting no change"}}, "known_limit": "Against 12 measured cases on GaN and SiC, ten of this method's conduction edges were within about 0.8 eV, as often high as low. MgO's was about 3 eV too low, and that of an oxide of Al and Ti 1.5 eV too high. So a change in the barrier for electrons between insulators was no better than predicting none.", "caveats": ["By our own rule, a cell is partly crystallised if its cations' strongest Bragg peak is over half a perfect crystal's. Glassy ones have 0.15 to 0.4 of it, and some lie between.", "The hybrid's gaps of these glasses can miss those of real films by about 2 eV either way. Silica's is 9.9 eV against a measured 8.9 (Afanas'ev and Stesmans, 2000), and MgO's barriers on GaN are 2.3 eV for holes and 0.1 for electrons, against a measured 1.2 and 2.8 (Supardan and colleagues, 2019)."], "percent_of_stacks_with_a_gap": 80.0, "channel_gap_ev": 3.137, "values": {"electron_barrier_ev": -0.508, "hole_barrier_ev": 1.196, "insulator_gap_ev": 3.824, "density_g_cm3": 5.083, "optical_permittivity": 4.293}, "standard_errors_of_sampling": {"electron_barrier_ev": 0.116, "hole_barrier_ev": 0.168, "insulator_gap_ev": 0.153, "density_g_cm3": 0.014, "optical_permittivity": 0.027}, "partly_crystallised_but_counted_with_the_rest": {"stacks": "0 of 10", "cells_of_the_glass": "0 of 6"}, "definitions": "The barrier for holes is the channel's valence edge less the insulator's, and that for electrons is the insulator's conduction edge less the channel's. By our own rule, the glass's valence edge passes over one filled level for every 20 anions, which in oxides usually puts it 0.2 to 0.7 eV under the highest, and with nitrogen can put it further. Its conduction edge passes over up to as many empty levels that are spread over fewer than ten atoms.", "run_times": ["r²SCAN and HSE06 on the channel's crystal in our DFT code (8 atoms): 8 s on 16 vCPUs (Intel Xeon).", "melt, quench and vibrations of the glass with PET-MAD, 6 runs (115 atoms): 844 to 1,939 s each on 4 vCPUs (AMD EPYC, Intel Xeon).", "r²SCAN relaxation of the glass in our DFT code, 6 runs (115 atoms): 233 to 443 s each on 16 vCPUs (Intel Xeon).", "levels of the glass in our DFT code, once with HSE06 and twice with dielectric-dependent PBE0, 6 runs (115 atoms): 599 to 1,135 s each on 16 vCPUs (Intel Xeon).", "melt and quench of the insulator on the channel with PET-MAD, 10 runs (289 atoms): 1,073 to 1,561 s each on 16 vCPUs (AMD EPYC).", "r²SCAN relaxation of the stack in our DFT code, 10 runs (385 atoms): 336 to 670 s each on 16 vCPUs (Intel Xeon)."]}